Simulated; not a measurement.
{"formula": "Be2GeSiAs4", "space_group": "I-4", "property": "elastic stiffness", "method": {"name": "r²SCAN, from the stresses under strains of about 1% with the atoms relaxed, at 0 K", "program": "dft", "known_error": "In our tests of r²SCAN on semiconductors and insulators without moments, the bulk modulus was typically 6% from the measured one (167 crystals), and the shear modulus 4%, mostly too high (57)."}, "notes": ["The constants are the independent ones, in Voigt's notation, with x along a and y in the plane of a and b.", "The first three moduli are a polycrystal's, as Hill's means of Reuss's and Voigt's bounds, and they give the sound speeds and the Debye temperature. The hydrostatic bulk modulus is a single crystal's, in the limit of zero pressure. The minimum conductivity is Cahill's estimate of what vibrations alone would carry in the same solid fully disordered, at high temperature, and isn't the crystal's.", "An elastically stable crystal can still have unstable vibrations."], "values": {"bulk_modulus_GPa": 80.3, "shear_modulus_GPa": 61.0, "young_modulus_GPa": 146, "poisson_ratio": 0.2, "elastically_stable": true, "elastic_constants_GPa": {"C11": 141, "C12": 50.3, "C13": 49.6, "C33": 143, "C44": 74.0, "C66": 74.2, "C16": 0.3}, "density_g_per_cm3": 4.49, "hydrostatic_bulk_modulus_GPa": 80.3, "bulk_modulus_bounds_GPa": [80.3, 80.3], "shear_modulus_bounds_GPa": [59.3, 62.7], "universal_anisotropy_index": 0.29, "bulk_over_shear_modulus": 1.32, "young_moduli_along_x_y_z_GPa": [114, 114, 117], "linear_compressibilities_along_x_y_z_per_TPa": [4.17, 4.17, 4.11], "longitudinal_sound_speed_km_per_s": 6.0, "transverse_sound_speed_km_per_s": 3.69, "mean_sound_speed_km_per_s": 4.07, "debye_temperature_K": 451, "minimum_lattice_thermal_conductivity_W_per_m_K": 1.0}, "structure": {"cell": {"a": 5.367, "c": 10.745}, "sites": [["Be", "2a", 0, 0, 0], ["Be", "2c", 0, 0.5, 0.25], ["Ge", "2b", 0, 0, 0.5], ["Si", "2d", 0, 0.5, 0.75], ["As", "8g", 0.2274, 0.2441, 0.1273]], "relaxed_in": "r²SCAN", "starting_structure": "a calculated one from the Open Quantum Materials Database"}, "ground_state": {"method": "r²SCAN", "program": "dft", "energy_above_hull_meV_per_atom": 0, "magnetic_order": "none"}, "notes_on_the_results": {"notes": ["The remaining notes are on the crystal's structure and ground state.", "At its size, the gap in r²SCAN is typically 20 to 40% too narrow, by our tests, and can be under half the real one."]}, "run_times": {"this_property": ["r²SCAN relaxation in a fixed cell for the elastic constants, 4 runs (8 atoms, 432 k-points, 4 steps): 26 to 99 s each on 16 vCPUs, summing to 3.2 min."]}}